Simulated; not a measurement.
{"material": "amorphous Dy₂Sr₂O₅ on GaN", "family": "amorphous insulators on GaN and silicon carbide", "design": {"channel": "GaN", "host": "Dy", "guest": "Sr", "share": 0.5, "nitrogen": 0}, "what": "one periodic stack of amorphous Dy₂Sr₂O₅ and GaN(0001), with two interfaces", "formula": "Dy22Ga120Sr22H18N120O64", "method": "Quenched from the melt with the learned potential PET-MAD, and partly relaxed in r²SCAN (our DFT code) with the channel's inner planes held. The barriers use this stack's line-up, HSE06 edges for the channel, and dielectric-dependent PBE0 edges for the vibrating glass. The channel is two mirrored halves, whose backs are capped with hydrogen and face each other across a gap.", "check_against_measurements": {"summary": "Barriers for holes were compared with 18 photoemission values from three groups, mostly of simple oxides on GaN. A change of insulator within one group's values was 0.63 eV off, against 1.03 eV for predicting no change, but among the metal oxides alone it was hardly better than predicting no change. Barriers for electrons failed the same check (1.6 eV off, no better than no change), and oxynitrides, the interface's own dipole and the other properties are unchecked.", "properties": {"barrier for holes": {"bar": "missed, with an error in a change of 0.63 eV, where 0.5 was allowed and predicting no change gives 1.03", "least_change_taken_as_resolved": "0.65 eV"}}, "failed": {"barrier for electrons": "an error in a change of 1.63 eV, against a bar of 0.50 and 1.60 for predicting no change"}}, "known_limit": "Against 12 measured cases on GaN and SiC, ten of this method's conduction edges were within about 0.8 eV, as often high as low. MgO's was about 3 eV too low, and that of an oxide of Al and Ti 1.5 eV too high. So a change in the barrier for electrons between insulators was no better than predicting none. Where our DFT code holds a lanthanide's 4f shell in the core, it uses pslibrary's PAW files with an added f projector. That projector was set by agreement with VASP, so a repeat in VASP isn't wholly independent.", "caveats": ["The learned potential treated Dy as Y. DFT has Dy with its 4f shell in the core, so the edges leave out any 4f levels.", "By our own rule, a cell is partly crystallised if its cations' strongest Bragg peak is over half a perfect crystal's. Glassy ones have 0.15 to 0.4 of it, and some lie between.", "The hybrid's gaps of these glasses can miss those of real films by about 2 eV either way. Silica's is 9.9 eV against a measured 8.9 (Afanas'ev and Stesmans, 2000), and MgO's barriers on GaN are 2.3 eV for holes and 0.1 for electrons, against a measured 1.2 and 2.8 (Supardan and colleagues, 2019)."], "quench_ps": 13.8, "partly_crystallised": false, "strongest_bragg_peak_of_the_cations": 0.254, "barriers_ev": {"electrons": 1.246, "holes": 0.492}, "r2scan_gap_at_one_k_point_ev": 1.976, "largest_force_left_ev_angstrom": 0.115, "structure_from_learned_potential": {"lattice_angstrom": [[9.567, 5.524, 0.0], [-9.567, 5.524, 0.0], [0.0, 0.0, 48.798]], "sites_fractional": [["Ga", 0.0018, 0.4991, 0.5626], ["Ga", 0.1638, 0.8296, 0.5765], ["Ga", 0.0115, 0.0119, 0.5774], ["Ga", 0.1663, 0.3434, 0.5753], ["Ga", 0.3422, 0.6738, 0.575], ["Ga", 0.3341, 0.1687, 0.565], ["Ga", 0.496, 0.495, 0.5765], ["Ga", 0.6742, 0.8339, 0.5799], ["Ga", 0.5011, 0.0094, 0.5769], ["Ga", 0.6754, 0.3375, 0.5766], ["Ga", 0.8343, 0.6682, 0.5768], ["Ga", 0.8296, 0.1633, 0.5762], ["N", 0.1714, 0.6684, 0.5608], ["N", 0.3291, 0.9969, 0.5614], ["N", 0.1708, 0.1782, 0.5608], ["N", 0.3362, 0.5041, 0.5617], ["N", 0.5098, 0.8443, 0.5636], ["N", 0.5066, 0.3343, 0.5617], ["N", 0.6646, 0.6628, 0.5634], ["N", 0.8391, 0.0008, 0.5634], ["N", 0.6673, 0.1695, 0.5621], ["N", 0.8355, 0.5039, 0.5605], ["N", 0.0015, 0.8382, 0.5634], ["N", 0.9951, 0.3279, 0.56], ["Ga", 0.1711, 0.6705, 0.5204], ["Ga", 0.3334, 0.9969, 0.521], ["Ga", 0.1638, 0.1672, 0.5207], ["Ga", 0.3341, 0.5006, 0.522], ["Ga", 0.5035, 0.8359, 0.5231], ["Ga", 0.5038, 0.3368, 0.521], ["Ga", 0.6663, 0.6672, 0.5231], ["Ga", 0.8332, 0.9988, 0.5232], ["Ga", 0.6669, 0.1669, 0.5224], ["Ga", 0.8299, 0.5007, 0.5205], ["Ga", 0.9998, 0.8341, 0.5229], ["Ga", 0.9989, 0.3285, 0.5202], ["N", 0.0, 0.5, 0.5086], ["N", 0.1667, 0.8333, 0.5086], ["N", 0.0, 0.0, 0.5086], ["N", 0.1667, 0.3333, 0.5086], ["N", 0.3333, 0.6667, 0.5086], ["N", 0.3333, 0.1667, 0.5086], ["N", 0.5, 0.5, 0.5086], ["N", 0.6667, 0.8333, 0.5086], ["N", 0.5, 0.0, 0.5086], ["N", 0.6667, 0.3333, 0.5086], ["N", 0.8333, 0.6667, 0.5086], ["N", 0.8333, 0.1667, 0.5086], ["Ga", 0.0, 0.5, 0.4685], ["Ga", 0.1667, 0.8333, 0.4685], ["Ga", 0.0, 0.0, 0.4685], ["Ga", 0.1667, 0.3333, 0.4685], ["Ga", 0.3333, 0.6667, 0.4685], ["Ga", 0.3333, 0.1667, 0.4685], ["Ga", 0.5, 0.5, 0.4685], ["Ga", 0.6667, 0.8333, 0.4685], ["Ga", 0.5, 0.0, 0.4685], ["Ga", 0.6667, 0.3333, 0.4685], ["Ga", 0.8333, 0.6667, 0.4685], ["Ga", 0.8333, 0.1667, 0.4685], ["N", 0.1667, 0.6667, 0.4554], ["N", 0.3333, 1.0, 0.4554], ["N", 0.1667, 0.1667, 0.4554], ["N", 0.3333, 0.5, 0.4554], ["N", 0.5, 0.8333, 0.4554], ["N", 0.5, 0.3333, 0.4554], ["N", 0.6667, 0.6667, 0.4554], ["N", 0.8333, 1.0, 0.4554], ["N", 0.6667, 0.1667, 0.4554], ["N", 0.8333, 0.5, 0.4554], ["N", 0.0, 0.8333, 0.4554], ["N", 1.0, 0.3333, 0.4554], ["Ga", 0.1667, 0.6667, 0.4153], ["Ga", 0.3333, 1.0, 0.4153], ["Ga", 0.1667, 0.1667, 0.4153], ["Ga", 0.3333, 0.5, 0.4153], ["Ga", 0.5, 0.8333, 0.4153], ["Ga", 0.5, 0.3333, 0.4153], ["Ga", 0.6667, 0.6667, 0.4153], ["Ga", 0.8333, 1.0, 0.4153], ["Ga", 0.6667, 0.1667, 0.4153], ["Ga", 0.8333, 0.5, 0.4153], ["Ga", 0.0, 0.8333, 0.4153], ["Ga", 1.0, 0.3333, 0.4153], ["N", 0.0, 0.5, 0.4022], ["N", 0.1667, 0.8333, 0.4022], ["N", 0.0, 0.0, 0.4022], ["N", 0.1667, 0.3333, 0.4022], ["N", 0.3333, 0.6667, 0.4022], ["N", 0.3333, 0.1667, 0.4022], ["N", 0.5, 0.5, 0.4022], ["N", 0.6667, 0.8333, 0.4022], ["N", 0.5, 0.0, 0.4022], ["N", 0.6667, 0.3333, 0.4022], ["N", 0.8333, 0.6667, 0.4022], ["N", 0.8333, 0.1667, 0.4022], ["Ga", 0.0, 0.5, 0.3621], ["Ga", 0.1667, 0.8333, 0.3621], ["Ga", 0.0, 0.0, 0.3621], ["Ga", 0.1667, 0.3333, 0.3621], ["Ga", 0.3333, 0.6667, 0.3621], ["Ga", 0.3333, 0.1667, 0.3621], ["Ga", 0.5, 0.5, 0.3621], ["Ga", 0.6667, 0.8333, 0.3621], ["Ga", 0.5, 0.0, 0.3621], ["Ga", 0.6667, 0.3333, 0.3621], ["Ga", 0.8333, 0.6667, 0.3621], ["Ga", 0.8333, 0.1667, 0.3621], ["N", 0.1667, 0.6667, 0.349], ["N", 0.3333, 1.0, 0.349], ["N", 0.1667, 0.1667, 0.349], ["N", 0.3333, 0.5, 0.349], ["N", 0.5, 0.8333, 0.349], ["N", 0.5, 0.3333, 0.349], ["N", 0.6667, 0.6667, 0.349], ["N", 0.8333, 1.0, 0.349], ["N", 0.6667, 0.1667, 0.349], ["N", 0.8333, 0.5, 0.349], ["N", 0.0, 0.8333, 0.349], ["N", 1.0, 0.3333, 0.349], ["H", 0.3333, 1.0, 0.3281], ["H", 0.1667, 0.1667, 0.3281], ["H", 0.3333, 0.5, 0.3281], ["H", 0.5, 0.8333, 0.3281], ["H", 0.6667, 0.6667, 0.3281], ["H", 0.6667, 0.1667, 0.3281], ["H", 0.8333, 0.5, 0.3281], ["H", 0.0, 0.8333, 0.3281], ["H", 1.0, 0.3333, 0.3281], ["Ga", 0.0019, 0.5005, 0.9981], ["Ga", 0.1676, 0.8346, 0.9995], ["Ga", 0.9973, 0.9978, 0.9991], ["Ga", 0.1606, 0.3208, 0.9997], ["Ga", 0.3325, 0.6694, 0.0003], ["Ga", 0.3379, 0.167, 0.0016], ["Ga", 0.4956, 0.5042, 0.9972], ["Ga", 0.6687, 0.8405, 0.9975], ["Ga", 0.5013, 0.004, 0.0121], ["Ga", 0.6677, 0.3393, 0.0005], ["Ga", 0.8326, 0.6676, 0.9962], ["Ga", 0.8296, 0.1703, 0.9995], ["N", 0.1654, 0.6676, 0.013], ["N", 0.3311, 0.9983, 0.0153], ["N", 0.1669, 0.16, 0.0135], ["N", 0.3281, 0.4979, 0.0121], ["N", 0.5013, 0.8347, 0.0139], ["N", 0.5001, 0.3399, 0.013], ["N", 0.6656, 0.6701, 0.0107], ["N", 0.8336, 0.0041, 0.0126], ["N", 0.667, 0.1729, 0.0149], ["N", 0.8371, 0.5046, 0.0122], ["N", 0.9981, 0.8317, 0.0122], ["N", 0.9988, 0.3335, 0.0127], ["Ga", 0.1659, 0.6664, 0.0528], ["Ga", 0.3293, 0.9994, 0.0551], ["Ga", 0.1659, 0.1656, 0.0532], ["Ga", 0.3329, 0.4988, 0.0525], ["Ga", 0.5005, 0.8296, 0.0544], ["Ga", 0.5004, 0.3352, 0.0529], ["Ga", 0.667, 0.6667, 0.0516], ["Ga", 0.8336, 0.0004, 0.0526], ["Ga", 0.6708, 0.1712, 0.0549], ["Ga", 0.8352, 0.5023, 0.0524], ["Ga", 0.9988, 0.8326, 0.0523], ["Ga", 0.0005, 0.3343, 0.0527], ["N", 0.0, 0.5, 0.0663], ["N", 0.1667, 0.8333, 0.0663], ["N", 0.0, 0.0, 0.0663], ["N", 0.1667, 0.3333, 0.0663], ["N", 0.3333, 0.6667, 0.0663], ["N", 0.3333, 0.1667, 0.0663], ["N", 0.5, 0.5, 0.0663], ["N", 0.6667, 0.8333, 0.0663], ["N", 0.5, 0.0, 0.0663], ["N", 0.6667, 0.3333, 0.0663], ["N", 0.8333, 0.6667, 0.0663], ["N", 0.8333, 0.1667, 0.0663], ["Ga", 0.0, 0.5, 0.1064], ["Ga", 0.1667, 0.8333, 0.1064], ["Ga", 0.0, 0.0, 0.1064], ["Ga", 0.1667, 0.3333, 0.1064], ["Ga", 0.3333, 0.6667, 0.1064], ["Ga", 0.3333, 0.1667, 0.1064], ["Ga", 0.5, 0.5, 0.1064], ["Ga", 0.6667, 0.8333, 0.1064], ["Ga", 0.5, 0.0, 0.1064], ["Ga", 0.6667, 0.3333, 0.1064], ["Ga", 0.8333, 0.6667, 0.1064], ["Ga", 0.8333, 0.1667, 0.1064], ["N", 0.1667, 0.6667, 0.1196], ["N", 0.3333, 1.0, 0.1196], ["N", 0.1667, 0.1667, 0.1196], ["N", 0.3333, 0.5, 0.1196], ["N", 0.5, 0.8333, 0.1196], ["N", 0.5, 0.3333, 0.1196], ["N", 0.6667, 0.6667, 0.1196], ["N", 0.8333, 1.0, 0.1196], ["N", 0.6667, 0.1667, 0.1196], ["N", 0.8333, 0.5, 0.1196], ["N", 0.0, 0.8333, 0.1196], ["N", 1.0, 0.3333, 0.1196], ["Ga", 0.1667, 0.6667, 0.1597], ["Ga", 0.3333, 1.0, 0.1597], ["Ga", 0.1667, 0.1667, 0.1597], ["Ga", 0.3333, 0.5, 0.1597], ["Ga", 0.5, 0.8333, 0.1597], ["Ga", 0.5, 0.3333, 0.1597], ["Ga", 0.6667, 0.6667, 0.1597], ["Ga", 0.8333, 1.0, 0.1597], ["Ga", 0.6667, 0.1667, 0.1597], ["Ga", 0.8333, 0.5, 0.1597], ["Ga", 0.0, 0.8333, 0.1597], ["Ga", 1.0, 0.3333, 0.1597], ["N", 0.0, 0.5, 0.1728], ["N", 0.1667, 0.8333, 0.1728], ["N", 0.0, 0.0, 0.1728], ["N", 0.1667, 0.3333, 0.1728], ["N", 0.3333, 0.6667, 0.1728], ["N", 0.3333, 0.1667, 0.1728], ["N", 0.5, 0.5, 0.1728], ["N", 0.6667, 0.8333, 0.1728], ["N", 0.5, 0.0, 0.1728], ["N", 0.6667, 0.3333, 0.1728], ["N", 0.8333, 0.6667, 0.1728], ["N", 0.8333, 0.1667, 0.1728], ["Ga", 0.0, 0.5, 0.2129], ["Ga", 0.1667, 0.8333, 0.2129], ["Ga", 0.0, 0.0, 0.2129], ["Ga", 0.1667, 0.3333, 0.2129], ["Ga", 0.3333, 0.6667, 0.2129], ["Ga", 0.3333, 0.1667, 0.2129], ["Ga", 0.5, 0.5, 0.2129], ["Ga", 0.6667, 0.8333, 0.2129], ["Ga", 0.5, 0.0, 0.2129], ["Ga", 0.6667, 0.3333, 0.2129], ["Ga", 0.8333, 0.6667, 0.2129], ["Ga", 0.8333, 0.1667, 0.2129], ["N", 0.1667, 0.6667, 0.226], ["N", 0.3333, 1.0, 0.226], ["N", 0.1667, 0.1667, 0.226], ["N", 0.3333, 0.5, 0.226], ["N", 0.5, 0.8333, 0.226], ["N", 0.5, 0.3333, 0.226], ["N", 0.6667, 0.6667, 0.226], ["N", 0.8333, 1.0, 0.226], ["N", 0.6667, 0.1667, 0.226], ["N", 0.8333, 0.5, 0.226], ["N", 0.0, 0.8333, 0.226], ["N", 1.0, 0.3333, 0.226], ["H", 0.3333, 1.0, 0.2469], ["H", 0.1667, 0.1667, 0.2469], ["H", 0.3333, 0.5, 0.2469], ["H", 0.5, 0.8333, 0.2469], ["H", 0.6667, 0.6667, 0.2469], ["H", 0.6667, 0.1667, 0.2469], ["H", 0.8333, 0.5, 0.2469], ["H", 0.0, 0.8333, 0.2469], ["H", 1.0, 0.3333, 0.2469], ["Dy", 0.0805, 0.4516, 0.6871], ["Sr", 0.7471, 0.4821, 0.7108], ["O", 0.8371, 0.6559, 0.8427], ["O", 0.1811, 0.3424, 0.6657], ["O", 0.9886, 0.9903, 0.9611], ["Dy", 0.0286, 0.5299, 0.7537], ["O", 0.7851, 0.0231, 0.8325], ["O", 0.8382, 0.6695, 0.9582], ["O", 0.752, 0.9062, 0.9038], ["Dy", 0.3276, 0.5135, 0.6379], ["O", 0.6689, 0.345, 0.9635], ["O", 0.2175, 0.6382, 0.6631], ["O", 0.6193, 0.2273, 0.7204], ["Sr", 0.6523, 0.4328, 0.8562], ["Sr", 0.3436, 0.1617, 0.6333], ["O", 0.4776, 0.049, 0.6132], ["O", 0.6941, 0.8364, 0.7124], ["O", 0.1413, 0.7367, 0.7703], ["O", 0.5375, 0.1113, 0.8468], ["Sr", 0.71, 0.0629, 0.8787], ["O", 0.6646, 0.872, 0.9606], ["O", 0.1361, 0.9731, 0.8187], ["O", 0.8469, 0.643, 0.6132], ["Dy", 0.5461, 0.4936, 0.7763], ["O", 0.9646, 0.9, 0.7595], ["O", 0.3438, 0.6868, 0.9629], ["O", 0.3896, 0.2458, 0.8569], ["O", 0.4574, 0.4408, 0.613], ["Sr", 0.6457, 0.2392, 0.7686], ["Dy", 0.8561, 0.0512, 0.938], ["Sr", 0.9369, 0.8845, 0.708], ["Dy", 0.588, 0.9971, 0.8159], ["O", 0.5796, 0.9688, 0.6614], ["Dy", 0.214, 0.4861, 0.9452], ["Sr", 0.4565, 0.6183, 0.7113], ["Sr", 0.0647, 0.7902, 0.8604], ["O", 0.7029, 0.8193, 0.616], ["O", 0.8972, 0.3278, 0.6603], ["Dy", 0.8131, 0.3429, 0.9329], ["O", 0.246, 0.5019, 0.9026], ["Dy", 0.4946, 0.3278, 0.9408], ["O", 0.5514, 0.305, 0.6613], ["Dy", 0.2133, 0.8075, 0.7025], ["O", 0.8872, 0.226, 0.9082], ["O", 0.1702, 0.6504, 0.8538], ["Dy", 0.3713, 0.1556, 0.8168], ["O", 0.1912, 0.8567, 0.9622], ["Dy", 0.0179, 0.692, 0.9358], ["O", 0.2108, 0.9814, 0.7236], ["Dy", 0.3197, 0.3704, 0.879], ["Sr", 0.3867, 0.8056, 0.7693], ["O", 0.0797, 0.0656, 0.6129], ["O", 0.0678, 0.3914, 0.7841], ["O", 0.1626, 0.8005, 0.6131], ["O", 0.5201, 0.6122, 0.6628], ["Dy", 0.4289, 0.1142, 0.8858], ["Dy", 0.6772, 0.1929, 0.6422], ["Sr", 0.9896, 0.5304, 0.6262], ["Dy", 0.1766, 0.035, 0.9396], ["O", 0.524, 0.5578, 0.8746], ["O", 0.9148, 0.9966, 0.6656], ["Dy", 0.6877, 0.8413, 0.6599], ["Sr", 0.7451, 0.8747, 0.7632], ["O", 0.4797, 0.5005, 0.9589], ["O", 0.2577, 0.9464, 0.6649], ["Sr", 0.3835, 0.7295, 0.8772], ["O", 0.4758, 0.785, 0.8276], ["O", 0.1474, 0.2887, 0.9626], ["O", 0.2505, 0.2044, 0.7809], ["Sr", 0.6129, 0.0102, 0.7129], ["O", 0.4072, 0.0266, 0.7873], ["O", 0.8195, 0.4921, 0.7605], ["O", 0.5609, 0.3504, 0.8039], ["O", 0.1681, 0.3456, 0.8474], ["O", 0.5085, 0.4434, 0.7318], ["Sr", 0.0379, 0.138, 0.8196], ["O", 0.3155, 0.213, 0.9116], ["Sr", 0.6871, 0.7576, 0.8426], ["O", 0.1573, 0.4469, 0.7269], ["Sr", 0.4111, 0.2126, 0.7063], ["O", 0.1174, 0.8794, 0.9078], ["Dy", 0.3547, 0.8489, 0.6392], ["O", 0.3874, 0.8061, 0.7203], ["O", 0.0198, 0.5043, 0.9595], ["Sr", 0.034, 0.4312, 0.8765], ["Sr", 0.2458, 0.5542, 0.8184], ["O", 0.1379, 0.3743, 0.6108], ["O", 0.6413, 0.0124, 0.7706], ["O", 0.3653, 0.1468, 0.9649], ["Dy", 0.6533, 0.5208, 0.6413], ["Dy", 0.2115, 0.3614, 0.7609], ["O", 0.7955, 0.1739, 0.9629], ["Sr", 0.9074, 0.6954, 0.7953], ["O", 0.9238, 0.5288, 0.9056], ["Dy", 0.9998, 0.188, 0.6398], ["O", 0.7083, 0.3616, 0.6133], ["O", 0.6893, 0.6899, 0.7928], ["O", 0.8211, 0.1619, 0.6134], ["O", 0.6091, 0.2827, 0.9062], ["O", 0.4644, 0.9474, 0.9016], ["O", 0.3819, 0.5571, 0.7739], ["Dy", 0.1798, 0.9708, 0.7689], ["O", 0.3559, 0.6881, 0.6119], ["Sr", 0.6629, 0.6977, 0.9303], ["Sr", 0.4635, 0.9223, 0.9492], ["Sr", 0.9964, 0.8498, 0.6397], ["O", 0.0192, 0.5974, 0.71], ["O", 0.8109, 0.6709, 0.6716]]}, "structure_after_r2scan": {"lattice_angstrom": [[9.567, 5.524, 0.0], [-9.567, 5.524, 0.0], [0.0, 0.0, 48.798]], "sites_fractional": [["Ga", 0.0023, 0.4986, 0.5653], ["Ga", 0.1625, 0.827, 0.5766], ["Ga", 0.0099, 0.009, 0.5771], ["Ga", 0.1669, 0.3398, 0.5754], ["Ga", 0.3422, 0.6716, 0.5753], ["Ga", 0.3346, 0.1678, 0.5658], ["Ga", 0.4954, 0.4931, 0.5767], ["Ga", 0.673, 0.8332, 0.5792], ["Ga", 0.5002, 0.0073, 0.5771], ["Ga", 0.6759, 0.3359, 0.5772], ["Ga", 0.8313, 0.6666, 0.5763], ["Ga", 0.8293, 0.1611, 0.5768], ["N", 0.1717, 0.667, 0.5611], ["N", 0.3286, 0.9956, 0.5617], ["N", 0.1705, 0.1752, 0.5607], ["N", 0.3356, 0.5021, 0.5617], ["N", 0.5083, 0.8428, 0.5635], ["N", 0.5073, 0.333, 0.5618], ["N", 0.6623, 0.6616, 0.563], ["N", 0.839, 0.0002, 0.5631], ["N", 0.6673, 0.168, 0.5624], ["N", 0.8357, 0.5023, 0.5609], ["N", 0.0006, 0.8359, 0.5632], ["N", 0.9955, 0.3277, 0.5609], ["Ga", 0.1701, 0.6692, 0.5209], ["Ga", 0.3332, 0.9968, 0.5213], ["Ga", 0.1642, 0.1672, 0.5209], ["Ga", 0.3341, 0.5006, 0.5222], ["Ga", 0.5031, 0.8357, 0.5232], ["Ga", 0.5039, 0.3366, 0.5213], ["Ga", 0.6658, 0.6668, 0.523], ["Ga", 0.8334, 0.9991, 0.5231], ["Ga", 0.6669, 0.1667, 0.5227], ["Ga", 0.831, 0.5006, 0.521], ["Ga", 0.9996, 0.8339, 0.5229], ["Ga", 0.9987, 0.3294, 0.5209], ["N", 0.0, 0.5, 0.5086], ["N", 0.1667, 0.8333, 0.5086], ["N", 0.0, 0.0, 0.5086], ["N", 0.1667, 0.3333, 0.5086], ["N", 0.3333, 0.6667, 0.5086], ["N", 0.3333, 0.1667, 0.5086], ["N", 0.5, 0.5, 0.5086], ["N", 0.6667, 0.8333, 0.5086], ["N", 0.5, 0.0, 0.5086], ["N", 0.6667, 0.3333, 0.5086], ["N", 0.8333, 0.6667, 0.5086], ["N", 0.8333, 0.1667, 0.5086], ["Ga", 0.0, 0.5, 0.4685], ["Ga", 0.1667, 0.8333, 0.4685], ["Ga", 0.0, 0.0, 0.4685], ["Ga", 0.1667, 0.3333, 0.4685], ["Ga", 0.3333, 0.6667, 0.4685], ["Ga", 0.3333, 0.1667, 0.4685], ["Ga", 0.5, 0.5, 0.4685], ["Ga", 0.6667, 0.8333, 0.4685], ["Ga", 0.5, 0.0, 0.4685], ["Ga", 0.6667, 0.3333, 0.4685], ["Ga", 0.8333, 0.6667, 0.4685], ["Ga", 0.8333, 0.1667, 0.4685], ["N", 0.1667, 0.6667, 0.4554], ["N", 0.3333, 1.0, 0.4554], ["N", 0.1667, 0.1667, 0.4554], ["N", 0.3333, 0.5, 0.4554], ["N", 0.5, 0.8333, 0.4554], ["N", 0.5, 0.3333, 0.4554], ["N", 0.6667, 0.6667, 0.4554], ["N", 0.8333, 1.0, 0.4554], ["N", 0.6667, 0.1667, 0.4554], ["N", 0.8333, 0.5, 0.4554], ["N", 0.0, 0.8333, 0.4554], ["N", 1.0, 0.3333, 0.4554], ["Ga", 0.1667, 0.6667, 0.4153], ["Ga", 0.3333, 1.0, 0.4153], ["Ga", 0.1667, 0.1667, 0.4153], ["Ga", 0.3333, 0.5, 0.4153], ["Ga", 0.5, 0.8333, 0.4153], ["Ga", 0.5, 0.3333, 0.4153], ["Ga", 0.6667, 0.6667, 0.4153], ["Ga", 0.8333, 1.0, 0.4153], ["Ga", 0.6667, 0.1667, 0.4153], ["Ga", 0.8333, 0.5, 0.4153], ["Ga", 0.0, 0.8333, 0.4153], ["Ga", 1.0, 0.3333, 0.4153], ["N", 0.0, 0.5, 0.4022], ["N", 0.1667, 0.8333, 0.4022], ["N", 0.0, 0.0, 0.4022], ["N", 0.1667, 0.3333, 0.4022], ["N", 0.3333, 0.6667, 0.4022], ["N", 0.3333, 0.1667, 0.4022], ["N", 0.5, 0.5, 0.4022], ["N", 0.6667, 0.8333, 0.4022], ["N", 0.5, 0.0, 0.4022], ["N", 0.6667, 0.3333, 0.4022], ["N", 0.8333, 0.6667, 0.4022], ["N", 0.8333, 0.1667, 0.4022], ["Ga", 0.0, 0.5, 0.3621], ["Ga", 0.1667, 0.8333, 0.3621], ["Ga", 0.0, 0.0, 0.3621], ["Ga", 0.1667, 0.3333, 0.3621], ["Ga", 0.3333, 0.6667, 0.3621], ["Ga", 0.3333, 0.1667, 0.3621], ["Ga", 0.5, 0.5, 0.3621], ["Ga", 0.6667, 0.8333, 0.3621], ["Ga", 0.5, 0.0, 0.3621], ["Ga", 0.6667, 0.3333, 0.3621], ["Ga", 0.8333, 0.6667, 0.3621], ["Ga", 0.8333, 0.1667, 0.3621], ["N", 0.1667, 0.6667, 0.349], ["N", 0.3333, 1.0, 0.349], ["N", 0.1667, 0.1667, 0.349], ["N", 0.3333, 0.5, 0.349], ["N", 0.5, 0.8333, 0.349], ["N", 0.5, 0.3333, 0.349], ["N", 0.6667, 0.6667, 0.349], ["N", 0.8333, 1.0, 0.349], ["N", 0.6667, 0.1667, 0.349], ["N", 0.8333, 0.5, 0.349], ["N", 0.0, 0.8333, 0.349], ["N", 1.0, 0.3333, 0.349], ["H", 0.3333, 1.0, 0.3281], ["H", 0.1667, 0.1667, 0.3281], ["H", 0.3333, 0.5, 0.3281], ["H", 0.5, 0.8333, 0.3281], ["H", 0.6667, 0.6667, 0.3281], ["H", 0.6667, 0.1667, 0.3281], ["H", 0.8333, 0.5, 0.3281], ["H", 0.0, 0.8333, 0.3281], ["H", 1.0, 0.3333, 0.3281], ["Ga", 0.9999, 0.4986, 0.998], ["Ga", 0.1661, 0.832, 0.9992], ["Ga", 0.998, 0.9976, 0.9992], ["Ga", 0.1604, 0.321, 0.9998], ["Ga", 0.3312, 0.6662, 0.0001], ["Ga", 0.3359, 0.1652, 0.0013], ["Ga", 0.4945, 0.501, 0.9972], ["Ga", 0.6683, 0.8388, 0.998], ["Ga", 0.5007, 0.0033, 0.0111], ["Ga", 0.6657, 0.3378, 0.0], ["Ga", 0.8325, 0.6668, 0.9964], ["Ga", 0.8284, 0.169, 0.9995], ["N", 0.1645, 0.6656, 0.0128], ["N", 0.33, 0.9967, 0.0149], ["N", 0.1665, 0.1599, 0.0136], ["N", 0.3281, 0.4966, 0.0124], ["N", 0.5, 0.8336, 0.0136], ["N", 0.4985, 0.3372, 0.0131], ["N", 0.665, 0.6682, 0.0109], ["N", 0.8338, 0.0034, 0.0127], ["N", 0.666, 0.1723, 0.0149], ["N", 0.8356, 0.5029, 0.0121], ["N", 0.9982, 0.831, 0.0123], ["N", 0.9976, 0.3324, 0.0128], ["Ga", 0.1656, 0.666, 0.0526], ["Ga", 0.3294, 0.9992, 0.0547], ["Ga", 0.1659, 0.1657, 0.0531], ["Ga", 0.3329, 0.4987, 0.0524], ["Ga", 0.5003, 0.8299, 0.0541], ["Ga", 0.5001, 0.3349, 0.0528], ["Ga", 0.6669, 0.6662, 0.0516], ["Ga", 0.8338, 0.0005, 0.0525], ["Ga", 0.6703, 0.1709, 0.0547], ["Ga", 0.8349, 0.5019, 0.0522], ["Ga", 0.9989, 0.8325, 0.0522], ["Ga", 0.0002, 0.3342, 0.0526], ["N", 0.0, 0.5, 0.0663], ["N", 0.1667, 0.8333, 0.0663], ["N", 0.0, 0.0, 0.0663], ["N", 0.1667, 0.3333, 0.0663], ["N", 0.3333, 0.6667, 0.0663], ["N", 0.3333, 0.1667, 0.0663], ["N", 0.5, 0.5, 0.0663], ["N", 0.6667, 0.8333, 0.0663], ["N", 0.5, 0.0, 0.0663], ["N", 0.6667, 0.3333, 0.0663], ["N", 0.8333, 0.6667, 0.0663], ["N", 0.8333, 0.1667, 0.0663], ["Ga", 0.0, 0.5, 0.1064], ["Ga", 0.1667, 0.8333, 0.1064], ["Ga", 0.0, 0.0, 0.1064], ["Ga", 0.1667, 0.3333, 0.1064], ["Ga", 0.3333, 0.6667, 0.1064], ["Ga", 0.3333, 0.1667, 0.1064], ["Ga", 0.5, 0.5, 0.1064], ["Ga", 0.6667, 0.8333, 0.1064], ["Ga", 0.5, 0.0, 0.1064], ["Ga", 0.6667, 0.3333, 0.1064], ["Ga", 0.8333, 0.6667, 0.1064], ["Ga", 0.8333, 0.1667, 0.1064], ["N", 0.1667, 0.6667, 0.1196], ["N", 0.3333, 1.0, 0.1196], ["N", 0.1667, 0.1667, 0.1196], ["N", 0.3333, 0.5, 0.1196], ["N", 0.5, 0.8333, 0.1196], ["N", 0.5, 0.3333, 0.1196], ["N", 0.6667, 0.6667, 0.1196], ["N", 0.8333, 1.0, 0.1196], ["N", 0.6667, 0.1667, 0.1196], ["N", 0.8333, 0.5, 0.1196], ["N", 0.0, 0.8333, 0.1196], ["N", 1.0, 0.3333, 0.1196], ["Ga", 0.1667, 0.6667, 0.1597], ["Ga", 0.3333, 1.0, 0.1597], ["Ga", 0.1667, 0.1667, 0.1597], ["Ga", 0.3333, 0.5, 0.1597], ["Ga", 0.5, 0.8333, 0.1597], ["Ga", 0.5, 0.3333, 0.1597], ["Ga", 0.6667, 0.6667, 0.1597], ["Ga", 0.8333, 1.0, 0.1597], ["Ga", 0.6667, 0.1667, 0.1597], ["Ga", 0.8333, 0.5, 0.1597], ["Ga", 0.0, 0.8333, 0.1597], ["Ga", 1.0, 0.3333, 0.1597], ["N", 0.0, 0.5, 0.1728], ["N", 0.1667, 0.8333, 0.1728], ["N", 0.0, 0.0, 0.1728], ["N", 0.1667, 0.3333, 0.1728], ["N", 0.3333, 0.6667, 0.1728], ["N", 0.3333, 0.1667, 0.1728], ["N", 0.5, 0.5, 0.1728], ["N", 0.6667, 0.8333, 0.1728], ["N", 0.5, 0.0, 0.1728], ["N", 0.6667, 0.3333, 0.1728], ["N", 0.8333, 0.6667, 0.1728], ["N", 0.8333, 0.1667, 0.1728], ["Ga", 0.0, 0.5, 0.2129], ["Ga", 0.1667, 0.8333, 0.2129], ["Ga", 0.0, 0.0, 0.2129], ["Ga", 0.1667, 0.3333, 0.2129], ["Ga", 0.3333, 0.6667, 0.2129], ["Ga", 0.3333, 0.1667, 0.2129], ["Ga", 0.5, 0.5, 0.2129], ["Ga", 0.6667, 0.8333, 0.2129], ["Ga", 0.5, 0.0, 0.2129], ["Ga", 0.6667, 0.3333, 0.2129], ["Ga", 0.8333, 0.6667, 0.2129], ["Ga", 0.8333, 0.1667, 0.2129], ["N", 0.1667, 0.6667, 0.226], ["N", 0.3333, 1.0, 0.226], ["N", 0.1667, 0.1667, 0.226], ["N", 0.3333, 0.5, 0.226], ["N", 0.5, 0.8333, 0.226], ["N", 0.5, 0.3333, 0.226], ["N", 0.6667, 0.6667, 0.226], ["N", 0.8333, 1.0, 0.226], ["N", 0.6667, 0.1667, 0.226], ["N", 0.8333, 0.5, 0.226], ["N", 0.0, 0.8333, 0.226], ["N", 1.0, 0.3333, 0.226], ["H", 0.3333, 1.0, 0.2469], ["H", 0.1667, 0.1667, 0.2469], ["H", 0.3333, 0.5, 0.2469], ["H", 0.5, 0.8333, 0.2469], ["H", 0.6667, 0.6667, 0.2469], ["H", 0.6667, 0.1667, 0.2469], ["H", 0.8333, 0.5, 0.2469], ["H", 0.0, 0.8333, 0.2469], ["H", 1.0, 0.3333, 0.2469], ["Dy", 0.0727, 0.4259, 0.6876], ["Sr", 0.7363, 0.4344, 0.7093], ["O", 0.8194, 0.631, 0.8394], ["O", 0.1837, 0.3305, 0.6658], ["O", 0.9912, 0.9903, 0.9614], ["Dy", 0.0162, 0.4869, 0.754], ["O", 0.7594, 0.9853, 0.832], ["O", 0.8391, 0.6699, 0.9586], ["O", 0.7544, 0.9003, 0.9059], ["Dy", 0.3253, 0.5063, 0.638], ["O", 0.6605, 0.3412, 0.9631], ["O", 0.2141, 0.628, 0.6634], ["O", 0.5966, 0.1853, 0.7197], ["Sr", 0.6378, 0.4092, 0.8551], ["Sr", 0.3381, 0.1545, 0.6346], ["O", 0.4751, 0.0425, 0.6136], ["O", 0.6956, 0.8126, 0.7117], ["O", 0.1226, 0.6904, 0.775], ["O", 0.5235, 0.0867, 0.8467], ["Sr", 0.7, 0.0397, 0.8786], ["O", 0.6639, 0.8675, 0.9612], ["O", 0.1297, 0.9673, 0.8176], ["O", 0.8338, 0.6414, 0.6128], ["Dy", 0.4927, 0.4377, 0.7738], ["O", 0.9488, 0.8535, 0.7599], ["O", 0.3403, 0.6776, 0.9627], ["O", 0.3793, 0.2274, 0.8562], ["O", 0.4556, 0.4345, 0.6129], ["Sr", 0.6266, 0.2048, 0.7678], ["Dy", 0.8543, 0.047, 0.9387], ["Sr", 0.932, 0.8484, 0.7086], ["Dy", 0.5635, 0.9675, 0.8151], ["O", 0.5719, 0.9563, 0.6615], ["Dy", 0.202, 0.4806, 0.9444], ["Sr", 0.4713, 0.5976, 0.7107], ["Sr", 0.0481, 0.773, 0.8573], ["O", 0.7022, 0.8243, 0.6151], ["O", 0.8904, 0.3131, 0.6616], ["Dy", 0.7993, 0.33, 0.9322], ["O", 0.2374, 0.4887, 0.9019], ["Dy", 0.4841, 0.3181, 0.9398], ["O", 0.5493, 0.2899, 0.6615], ["Dy", 0.212, 0.7787, 0.7018], ["O", 0.8745, 0.2122, 0.9082], ["O", 0.1508, 0.6289, 0.853], ["Dy", 0.3631, 0.1363, 0.816], ["O", 0.1865, 0.8477, 0.9618], ["Dy", 0.0106, 0.682, 0.9351], ["O", 0.2002, 0.9391, 0.726], ["Dy", 0.3067, 0.3518, 0.878], ["Sr", 0.3732, 0.7665, 0.769], ["O", 0.0751, 0.0576, 0.6128], ["O", 0.0356, 0.33, 0.7869], ["O", 0.1588, 0.7956, 0.6132], ["O", 0.529, 0.6051, 0.6618], ["Dy", 0.4159, 0.0937, 0.8853], ["Dy", 0.6717, 0.1813, 0.6427], ["Sr", 0.9669, 0.5392, 0.634], ["Dy", 0.1705, 0.0209, 0.9386], ["O", 0.5075, 0.5369, 0.8718], ["O", 0.9083, 0.9792, 0.6652], ["Dy", 0.6817, 0.8383, 0.6582], ["Sr", 0.7381, 0.8494, 0.7635], ["O", 0.4788, 0.4932, 0.9593], ["O", 0.2553, 0.9379, 0.6658], ["Sr", 0.3675, 0.7084, 0.8748], ["O", 0.4482, 0.7513, 0.8239], ["O", 0.1428, 0.289, 0.963], ["O", 0.2741, 0.1966, 0.7777], ["Sr", 0.6059, 0.9804, 0.714], ["O", 0.3911, 0.9896, 0.7894], ["O", 0.8102, 0.4413, 0.7575], ["O", 0.559, 0.3306, 0.8029], ["O", 0.1496, 0.3263, 0.848], ["O", 0.5106, 0.4145, 0.7298], ["Sr", 0.0134, 0.1172, 0.8218], ["O", 0.3055, 0.1987, 0.911], ["Sr", 0.6566, 0.719, 0.837], ["O", 0.0646, 0.3451, 0.7272], ["Sr", 0.3902, 0.1719, 0.7073], ["O", 0.1152, 0.8655, 0.9065], ["Dy", 0.349, 0.8409, 0.6391], ["O", 0.3816, 0.7687, 0.7197], ["O", 0.0129, 0.4989, 0.9594], ["Sr", 0.0207, 0.4145, 0.8769], ["Sr", 0.2115, 0.5251, 0.8166], ["O", 0.1434, 0.3589, 0.6114], ["O", 0.6226, 0.9779, 0.7697], ["O", 0.3569, 0.1412, 0.9646], ["Dy", 0.6485, 0.5053, 0.6416], ["Dy", 0.1641, 0.2996, 0.7599], ["O", 0.7875, 0.1675, 0.9633], ["Sr", 0.8553, 0.6271, 0.7912], ["O", 0.9114, 0.515, 0.9058], ["Dy", 0.9979, 0.1777, 0.6396], ["O", 0.7078, 0.3557, 0.6141], ["O", 0.6445, 0.6421, 0.7878], ["O", 0.8191, 0.1541, 0.614], ["O", 0.5956, 0.2611, 0.9064], ["O", 0.4569, 0.9269, 0.9004], ["O", 0.33, 0.5062, 0.7678], ["Dy", 0.1629, 0.9208, 0.7719], ["O", 0.3577, 0.683, 0.6122], ["Sr", 0.6603, 0.6919, 0.9313], ["Sr", 0.462, 0.9111, 0.9479], ["Sr", 0.993, 0.8445, 0.6392], ["O", 0.0296, 0.575, 0.7119], ["O", 0.8337, 0.6261, 0.6693]]}, "definitions": "The barrier for holes is the channel's valence edge less the insulator's, and that for electrons is the insulator's conduction edge less the channel's. By our own rule, the glass's valence edge passes over one filled level for every 20 anions, which in oxides usually puts it 0.2 to 0.7 eV under the highest, and with nitrogen can put it further. Its conduction edge passes over up to as many empty levels that are spread over fewer than ten atoms.", "run_times": ["r²SCAN and HSE06 on the channel's crystal in our DFT code (4 atoms): 11 s on 16 vCPUs (Intel Xeon).", "melt, quench and vibrations of the glass with PET-MAD, 6 runs (99 atoms): 1,717 to 1,892 s each on 4 vCPUs (AMD EPYC).", "r²SCAN relaxation of the glass in our DFT code, 6 runs (99 atoms): 137 to 1,111 s each on 16 vCPUs (AMD EPYC, Intel Xeon).", "levels of the glass in our DFT code, once with HSE06 and twice with dielectric-dependent PBE0, 6 runs (99 atoms): 268 to 713 s each on 16 vCPUs (AMD EPYC, Intel Xeon).", "melt and quench of the insulator on the channel with PET-MAD, 10 runs (276 atoms): 581 to 1,395 s each on 16 vCPUs (AMD EPYC, Intel Xeon).", "r²SCAN relaxation of the stack in our DFT code, 10 runs (366 atoms): 501 to 1,278 s each on 16 vCPUs (AMD EPYC, Intel Xeon)."]}